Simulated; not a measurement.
{"formula": "NiNb2O6", "space_group": "C2/m", "property": "altermagnetism and spin splitting", "method": {"name": "r²SCAN+U (U = 2.4 eV on Ni)", "program": "dft", "known_error": "Its classing of a given order agreed with a second analysis for all 137 antiferromagnets in our tests, so it is as sure as the calculated order and structure."}, "notes": ["The remaining notes are on the crystal's structure and ground state.", "In our tests on oxides of divalent Mn or Ni, the gap in r²SCAN with a U was mostly too narrow, by up to 1.8 eV.", "r²SCAN+U can choose the wrong magnetic order, or give one to a crystal that really has none."], "structure": {"cell": {"a": 9.07, "b": 6.591, "c": 7.371, "beta": 112.35}, "sites": [["Ni", "4i", 0.3407, 0, 0.8377], ["Nb", "2a", 0, 0, 0], ["Nb", "2c", 0, 0, 0.5], ["Nb", "4i", 0.3457, 0, 0.3155], ["O", "4g", 0, 0.2908, 0], ["O", "4i", 0.1057, 0, 0.3011], ["O", "4i", 0.2332, 0, 0.0396], ["O", "4i", 0.4327, 0, 0.6236], ["O", "8j", 0.1571, 0.2003, 0.6593]], "relaxed_in": "r²SCAN+U (U = 2.4 eV on Ni)", "starting_structure": "a calculated one from the Materials Project"}, "values": {"is_altermagnet": false, "largest_spin_moment_within_a_sphere_μB": 1.69}, "ground_state": {"method": "r²SCAN+U", "program": "dft", "energy_above_hull_meV_per_atom": 65, "magnetic_order": "antiferromagnetic"}, "notes_on_the_results": {"notes": ["In the calculated order, spins are opposed in all of the Ni–Ni pairs at 2.97 Å. The real crystal's pattern can be another.", "It isn't an altermagnet, since an inversion takes one spin's atoms to the other's, which makes the two spins' bands the same at every k-point. None of the orders that were searched is one.", "The remaining notes are on the crystal's structure and ground state.", "The crystal lies 65 meV per atom above another structure of this formula, a measured one (COD 2002316) in space group Pbcn."]}}